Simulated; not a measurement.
{"series": "Loss of NEtMe from Hf(NEtMe)Z3 as a radical, in the gas", "what_changes": "the ligand Z, which stays", "about": "These values are gathered from the members' own records, and the series may have further members that aren't given here. A pair of members is compared in the methods that have both. The methods disagree on it if two put it in opposite orders, each by more than any stated margin, and it's otherwise too close to tell if one is within that margin. Signs are counted likewise. A percentage is null where the mean size is within the margin. Agreement between methods doesn't show that they're right.", "quantities": [{"quantity": "the reaction's enthalpy at 298 K, in kJ/mol", "methods_and_checks": ["Single points, in Gaussian bases, on PBE0-D3(BJ) structures, with shared vibrational and spin–orbit terms. CCSD(T) is in a triple-zeta basis, with MP2's correction to quadruple zeta. A member may never have been made. The check that follows covers only the members that are marked as within it. On 30 measured transition metals' bond enthalpies (nearly all to F, Cl or methyl, and none of them to Zr or Hf), ωB97M-V is off by a mean of 18 kJ/mol (4.8%), and passes the marks that were set beforehand."], "members": [{"member": "HfCl3(NEtMe) (Z = Cl)", "ωB97M-V": 399.8, "PBE0-D3(BJ)": 389.4, "r²SCAN-D4": 381.6, "ωB97M(2)": 411.4, "CCSD(T)": 412.0}, {"member": "Hf(NMe2)3(NEtMe) (Z = NMe2, dimethylamido)", "ωB97M-V": 397.0, "PBE0-D3(BJ)": 375.3, "r²SCAN-D4": 364.0, "ωB97M(2)": 400.9, "CCSD(T)": 399.3}, {"member": "Hf(NEtMe)4 (Z = NEtMe, ethylmethylamido)", "ωB97M-V": 398.1, "PBE0-D3(BJ)": 376.6, "r²SCAN-D4": 363.4, "ωB97M(2)": 398.8}, {"member": "Hf(NEtMe)(OMe)3 (Z = OMe, methoxo)", "ωB97M-V": 375.4, "PBE0-D3(BJ)": 357.6, "r²SCAN-D4": 348.0, "ωB97M(2)": 378.7, "CCSD(T)": 380.7}], "agreement": {"margin": 4.0, "all methods": {"on_each_member's_sign": {"agree": 4, "disagree": 0}, "on_each_pair's_order": {"agree": 3, "disagree": 0, "too_close_to_tell": 3}}, "PBE0-D3(BJ) against ωB97M-V": {"on_each_member's_sign": {"agree": 4, "disagree": 0}, "on_each_pair's_order": {"agree": 3, "disagree": 0, "too_close_to_tell": 3}, "mean_difference": -17.8, "mean_absolute_difference_as_percent_of_the_mean_size": 4.5, "mean_absolute_difference_in_changes_between_members_as_percent_of_their_mean_size": 50.6}, "r²SCAN-D4 against ωB97M-V": {"on_each_member's_sign": {"agree": 4, "disagree": 0}, "on_each_pair's_order": {"agree": 3, "disagree": 0, "too_close_to_tell": 3}, "mean_difference": -28.3, "mean_absolute_difference_as_percent_of_the_mean_size": 7.2, "mean_absolute_difference_in_changes_between_members_as_percent_of_their_mean_size": 74.2}, "ωB97M(2) against ωB97M-V": {"on_each_member's_sign": {"agree": 4, "disagree": 0}, "on_each_pair's_order": {"agree": 3, "disagree": 0, "too_close_to_tell": 3}, "mean_difference": 4.87, "mean_absolute_difference_as_percent_of_the_mean_size": 1.2, "mean_absolute_difference_in_changes_between_members_as_percent_of_their_mean_size": 44.8}, "CCSD(T) against ωB97M-V": {"on_each_member's_sign": {"agree": 3, "disagree": 0}, "on_each_pair's_order": {"agree": 2, "disagree": 0, "too_close_to_tell": 1}, "mean_difference": 6.6, "mean_absolute_difference_as_percent_of_the_mean_size": 1.7, "mean_absolute_difference_in_changes_between_members_as_percent_of_their_mean_size": 40.6}}}, {"quantity": "the length of the bond that breaks, in Å", "methods_and_checks": ["Relaxed in PBE0-D3(BJ), in the DFT code. On 33 measured gas-phase bond lengths, PBE0-D3(BJ) is off by a mean of 0.009 Å (0.5%), and passes the marks that were set beforehand."], "members": [{"member": "HfCl3(NEtMe) (Z = Cl)", "PBE0-D3(BJ)": 1.966}, {"member": "Hf(NMe2)3(NEtMe) (Z = NMe2, dimethylamido)", "PBE0-D3(BJ)": 2.034}, {"member": "Hf(NEtMe)4 (Z = NEtMe, ethylmethylamido)", "PBE0-D3(BJ)": 2.05}, {"member": "Hf(NEtMe)(OMe)3 (Z = OMe, methoxo)", "PBE0-D3(BJ)": 2.044}]}]}